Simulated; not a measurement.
{"material": "amorphous Al₇₀Si₁₄Hf₉La₇ oxynitride with 16% N", "nominal_atomic_percent": {"Al": 28.05, "Hf": 3.61, "La": 2.81, "N": 9.59, "O": 50.34, "Si": 5.61}, "how_its_cells_were_made": "The learned potential PET-MAD-S 1.6 cooled 6 melts of about 102 atoms (starting temperature 3500 to 4000 K) at 77 to 88 K/ps, with its pressure corrected to DFT's, to 45% of their starting temperature, and then to 300 K in a few ps. VASP, in r²SCAN+rVV10 without spin, then relaxed each glass's atoms and volume at 0 K. Springs kept the hot anions from pairing. So fast a quench leaves more disorder than a real glass has, and the composition may really crystallise or unmix.", "cell": "Number 3 of 6. One cell's values scatter about the glass's.", "atoms_in_the_cell": {"Al": 28, "Hf": 4, "La": 2, "N": 10, "O": 50, "Si": 6}, "structure": {"method": "A learned potential's quench, last relaxed in r²SCAN+rVV10 by our DFT code.", "cubic_cell_side_angstrom": 10.506, "positions_angstrom": {"Al": [[10.41, 3.66, 8.73], [7.44, 7.43, 6.89], [9.31, 5.06, 1.98], [5.83, 1.17, 6.81], [3.89, 0.23, 9.47], [2.63, 2.75, 10.37], [8.51, 10.25, 8.21], [5.01, 1.54, 4.38], [0.17, 9.83, 3.07], [3.01, 8.33, 2.81], [3.57, 10.15, 6.9], [0.47, 9.43, 6.26], [8.61, 1.16, 5.91], [5.31, 8.87, 5.27], [10.07, 6.59, 7.63], [9.68, 10.01, 0.13], [1.15, 0.81, 8.27], [2.06, 7.95, 8.7], [2.6, 1.08, 2.87], [4.98, 3.85, 9.55], [9.72, 7.19, 4.52], [0.47, 2.21, 1.24], [6.56, 9.02, 9.78], [7.25, 5.62, 3.64], [4.97, 9.48, 1.61], [7.89, 5.4, 9.48], [8.32, 7.43, 1.48], [8.77, 2.76, 3.29]], "Hf": [[6.13, 1.52, 1.03], [5.8, 4.53, 6.21], [4.11, 4.13, 2.94], [5.21, 6.4, 0.85]], "La": [[2.92, 6.54, 5.5], [1.36, 2.56, 5.47]], "N": [[3.16, 6.55, 8.14], [8.61, 3.9, 8.68], [1.79, 0.16, 6.62], [0.48, 5.93, 1.7], [4.9, 0.11, 5.53], [7.62, 1.35, 7.52], [8.66, 6.69, 3.11], [0.7, 5.24, 8.19], [5.9, 6.28, 7.27], [5.3, 10.33, 0.06]], "O": [[9.74, 8.27, 0.72], [4.13, 7.97, 1.48], [6.13, 5.13, 9.99], [0.58, 5.99, 4.49], [10.27, 10.39, 9.01], [5.76, 2.53, 5.64], [2.4, 1.22, 9.5], [9.43, 10.24, 6.58], [7.25, 8.95, 8.02], [3.36, 2.11, 4.09], [3.96, 8.29, 4.29], [10.1, 3.33, 2.25], [4.58, 0.78, 7.97], [5.36, 2.44, 2.76], [8.46, 5.82, 0.6], [7.18, 2.28, 10.13], [5.24, 7.75, 9.45], [8.51, 6.72, 8.49], [6.23, 10.2, 2.59], [7.49, 0.52, 4.72], [9.42, 2.34, 4.89], [2.25, 2.19, 1.54], [6.79, 8.01, 0.86], [0.76, 8.01, 7.42], [1.08, 0.71, 3.64], [0.43, 2.32, 7.67], [5.94, 3.33, 8.11], [7.94, 1.47, 2.36], [4.38, 8.42, 6.84], [1.53, 7.63, 10.28], [6.81, 8.07, 5.32], [3.0, 9.41, 8.69], [3.5, 10.16, 2.44], [4.51, 4.94, 4.74], [0.22, 8.74, 4.62], [3.19, 4.03, 9.17], [3.91, 4.89, 1.09], [2.76, 4.33, 6.64], [9.13, 7.04, 6.17], [10.48, 0.51, 1.29], [4.53, 2.49, 0.07], [8.91, 9.59, 2.9], [7.92, 4.19, 2.82], [5.78, 5.73, 2.64], [0.75, 3.1, 10.24], [7.34, 4.99, 5.25], [2.68, 6.58, 3.1], [8.03, 10.11, 10.06], [2.08, 4.2, 3.42], [1.27, 8.6, 2.21]], "Si": [[7.46, 2.71, 8.58], [2.38, 5.02, 8.08], [0.68, 7.49, 1.07], [1.37, 5.62, 3.08], [4.74, 7.22, 7.99], [7.69, 0.07, 3.21]]}}, "density": {"method": "The volume that VASP's r²SCAN+rVV10 gave after the learned potential's quench.", "known_error": "It was 4% from the measured density (root mean square) in 45 oxide glasses and dense films.", "g_per_cm3": 4.09}, "thermal_conductivity": {"method": "Calculated by the harmonic theory of Allen and Feldman, in r²SCAN+rVV10 without spin, by our plane-wave PAW DFT code. That relaxed the cell's atoms again at its volume, to 0.003 eV/Å, and found its force constants by perturbation theory, at 500 eV and Γ. They were interpolated to 4×4×4 wavevectors, with the long-ranged forces of the Born charges. A mode's diffusivity sums its couplings to the others by the heat flux, and we gave that sum's delta function a Gaussian's standard deviation of 1.5 meV, which is four spacings of the lower half of the modes. The modes have Bose–Einstein statistics, and the structure is frozen at every temperature. Anharmonicity, the long free paths of sound waves, any electrons' heat and a film's interfaces are left out.", "known_error": "It usually reads low, and it failed its check on films. For about 55 bulk oxide glasses at room temperature, it gave a median 0.8 of the measured value, and 0.65 to 1.1 for eight in ten. About a quarter of those were measured as diffusivities, which we multiplied by our own heat capacities. For 19 oxide and nitride films the median was 0.8 too, but that range was 0.5 to 1.6, and it predicted the changes between one laboratory's films no better than assuming none. In–Zn and In–Ga–Zn oxides read 0.45 to 0.75, and no oxide of Hf or Zr could be checked. Other temperatures are nearly unchecked, and the cold values can be much lower still, as Si₃N₄'s was at 100 K.", "at_300_k_w_per_m_k": 1.17, "along_x_y_and_z_at_300_k_w_per_m_k": [1.28, 1.12, 1.1], "by_temperature_w_per_m_k": {"100 K": 0.458, "150 K": 0.719, "200 K": 0.917, "250 K": 1.06, "300 K": 1.17, "400 K": 1.31, "500 K": 1.39, "600 K": 1.44}}, "dielectric_response": {"method": "Perturbation theory in r²SCAN+rVV10 by our DFT code, on a shifted 2×2×2 mesh, with the ions' part from the harmonic modes at Γ. One soft mode can dominate that part in a cell.", "known_error": "These weren't themselves checked against measurements. In 356 oxide cells both constants were a median 2% above those of a method in VASP, whose static constant erred by about 25% against measured oxides. That one was 1.6 to 1.8 times too high for five of nine films with much La or Zr, and only 0.4 to 0.6 of the four highest measured constants, those of Nb₂O₅, SrTa₂O₆, LaLuO₃ and a bismuth borate.", "electronic_dielectric_constant": 3.26, "static_dielectric_constant": 10.2, "mean_born_charges_e": {"Al": 2.78, "Hf": 4.47, "La": 3.93, "N": -2.25, "O": -2.0, "Si": 3.14}}, "run_times": ["r²SCAN+rVV10 relaxation, perturbation theory with a field and Allen–Feldman sums in our DFT code (100 atoms): 441 s on 16 vCPUs (AMD EPYC)."]}